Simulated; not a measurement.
{"formula": "Co2MnSe6", "space_group": "C2/m", "property": "one free layer's structure and bands, and the energy to peel it off the crystal", "method": {"name": "r²SCAN+rVV10", "program": "dft", "known_error": "Layers with moments or a Hubbard U are all but untested against measurement, and in our tests of r²SCAN+rVV10 on others its exfoliation energies lay within the wide scatter of measurements for three crystals and 35% under the one measurement for a fourth, and of gapless layers only graphene has been compared, whose work function it put 0.3 eV too low."}, "notes": ["Energies are for each Å² that the layer has in the crystal.", "The layer's values leave out spin–orbit coupling.", "The free layer keeps the order of spins that it has within the crystal, and no other was tried.", "r²SCAN can give a metal moments that the real one lacks, so the layer's may be false, and so may the bands that it has with them.", "The crystal's spins or orbitals distort it. The bulk structure given here averages that out, but the layer keeps it, and its strain and contacts are counted from the distorted crystal.", "The shortest contact between the crystal's layers is Se–Se.", "The layer was relaxed with about 14 Å of vacuum between its images, keeping its symmetry, and wasn't tested for distortions or unstable vibrations. Its cell is converged to about 0.3% by its stress, with any steps made between relaxations in fixed cells.", "The space group and the ground state are the bulk crystal's, as are the sizes of the errors in the later notes, though their warnings about the method hold for the layer too.", "The remaining notes are on the crystal's structure and ground state.", "Without a U, r²SCAN+rVV10 can turn an insulating sulfide or selenide with moments into a metal, as r²SCAN did GaV₄S₈ in our tests, though most such metals had no gap in HSE06 either.", "r²SCAN+rVV10 can give a metal moments that are too large, or that the real one lacks, and can choose the wrong order."], "caution": "Some of these results are doubtful; see the notes after them.", "values": {"exfoliation_energy_meV_per_Å2": 23.9, "exfoliation_energy_meV_per_atom": 80, "exfoliation_energy_from_a_better_stacking_meV_per_Å2": 25.2, "layer_band_gap_eV": 0.0, "layer_states_at_fermi_level_per_eV_per_atom": 0.31, "layer_work_function_eV": 5.64, "layer_magnetic_order": "antiferromagnetic", "layer_thickness_between_outermost_nuclei_Å": 3.02, "layer_strain_when_freed_percent": {"least": -2.2, "greatest": -2.0}, "layer_spacing_in_the_crystal_Å": 5.76, "shortest_contact_between_layers_Å": 3.52}, "structure": {"free_layer": {"layer_group_in_its_standard_setting": "p-1", "cell": {"a": 8.817, "b": 13.388, "gamma": 100.89}, "columns": ["element", "x", "y", "height_Å", "moment_within_its_sphere_μB"], "atoms": [["Co", 0.6746, 0.2092, -0.029, -0.03], ["Co", 0.6746, 0.7092, -0.029, 0.03], ["Co", 0.6762, 0.4595, -0.022, -0.04], ["Co", 0.6762, 0.9595, -0.022, 0.04], ["Co", 0.3238, 0.0405, 0.022, -0.04], ["Co", 0.3238, 0.5405, 0.022, 0.04], ["Co", 0.3254, 0.2908, 0.029, -0.03], ["Co", 0.3254, 0.7908, 0.029, 0.03], ["Mn", 0.0003, 0.1221, 0.0, -3.0], ["Mn", 0.0003, 0.6221, 0.0, 3.0], ["Mn", 0.9997, 0.3779, 0.0, -3.0], ["Mn", 0.9997, 0.8779, 0.0, 3.0], ["Se", 0.115, 0.0142, -1.511, 0.0], ["Se", 0.115, 0.5142, -1.511, 0.0], ["Se", 0.1123, 0.2641, -1.458, 0.08], ["Se", 0.1123, 0.7641, -1.458, -0.08], ["Se", 0.772, 0.3463, -1.443, 0.04], ["Se", 0.772, 0.8463, -1.443, -0.04], ["Se", 0.7725, 0.0964, -1.442, 0.04], ["Se", 0.7725, 0.5964, -1.442, -0.04], ["Se", 0.4454, 0.1807, -1.303, 0.0], ["Se", 0.4454, 0.6807, -1.303, 0.0], ["Se", 0.4465, 0.4307, -1.298, 0.0], ["Se", 0.4465, 0.9307, -1.298, 0.0], ["Se", 0.5535, 0.0693, 1.298, 0.0], ["Se", 0.5535, 0.5693, 1.298, 0.0], ["Se", 0.5546, 0.3192, 1.303, 0.0], ["Se", 0.5546, 0.8193, 1.303, 0.0], ["Se", 0.2275, 0.4036, 1.442, 0.04], ["Se", 0.2275, 0.9036, 1.442, -0.04], ["Se", 0.228, 0.1537, 1.443, 0.04], ["Se", 0.228, 0.6537, 1.443, -0.04], ["Se", 0.8877, 0.2359, 1.458, 0.08], ["Se", 0.8877, 0.7359, 1.458, -0.08], ["Se", 0.885, 0.4858, 1.511, 0.0], ["Se", 0.885, 0.9858, 1.511, 0.0]], "relaxed_in": "r²SCAN+rVV10"}, "bulk_crystal": {"cell": {"a": 11.707, "b": 3.422, "c": 9.711, "beta": 116.36}, "sites": [["Co", "4i", 0.3402, 0, 0.6726], ["Mn", "2a", 0, 0, 0], ["Se", "4i", 0.0062, 0, 0.2562], ["Se", "4i", 0.3167, 0, 0.4191], ["Se", "4i", 0.3336, 0, 0.9124]], "relaxed_in": "r²SCAN+rVV10", "starting_structure": "a calculated one from the Alexandria database"}}, "ground_state": {"method": "r²SCAN+rVV10", "program": "dft", "energy_above_hull_meV_per_atom": 58, "magnetic_order": "antiferromagnetic", "kind_of_order_is_decided_in_this_method": false}, "notes_on_the_results": {"notes": ["By an estimate from runs of rigid layers, the crystal would gain 1.3 meV/Å² by sliding its layers to another stacking.", "The cell given is the layer's magnetic one, with 2 times the area of its chemical cell.", "The remaining notes are on the crystal's structure and ground state.", "The magnetic order is undecided, since the lowest states are too close to rank with confidence.", "A non-collinear magnetic order, of which none was calculated, is likely to be lower.", "In its magnetic order, a distortion shifts atoms by up to 0.03 Å, which is averaged out in the structure that is given."]}, "run_times": {"this_property": ["r²SCAN+rVV10 single point, 11 runs (36 atoms, spin-polarised): from 73 s (28 k-points, cell with vacuum) to 4.6 min (336 k-points) on 16 vCPUs, summing to 36 min.", "r²SCAN+rVV10 relaxation in a fixed cell, 6 runs (36 atoms, 28 k-points, spin-polarised, cell with vacuum): from 70 s (5 steps) to 2.7 min (4 steps) on 16 vCPUs, summing to 9.8 min.", "r²SCAN+rVV10 single point with band energies (36 atoms, 35 k-points, bands at 80 k-points, spin-polarised, cell with vacuum): 5.2 min on 16 vCPUs (AMD EPYC).", "Together these used 14 vCPU-hours."]}}